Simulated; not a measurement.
{"formula": "LiTiCoH6", "space_group": "F-43m", "property": "refractive index and optical absorption", "method": {"name": "r²SCAN by independent particles, moved to HSE06's gap, without excitons, local fields, phonons or spin–orbit coupling", "program": "dft", "known_error": "Our tests don't cover a spectrum that fails its checks."}, "notes": ["In a magnet one shift for all transitions is crude, and those within an ion's own shell, which colour many such crystals, are missing.", "HSE06 can open a false gap in a magnetic chalcogenide, pnictide or intermetallic compound of V, Cr, Fe, Co or Ni that is really a metal, or make a real gap far too wide: in one of our tests three times the measured one.", "Coordinates of k are in the reciprocal axes of the conventional cell.", "The remaining notes are on the crystal's structure and ground state.", "r²SCAN can choose the wrong magnetic order, or give one to a crystal that really has none.", "r²SCAN puts the magnetic metals Cr, Fe and Co too low in energy beside many of their compounds, so this crystal's energy above the hull may be too high."], "caution": "Some of these results are doubtful; see the notes after them.", "structure": {"cell": {"a": 6.21}, "sites": [["Li", "4a", 0, 0, 0], ["Ti", "4b", 0.5, 0.5, 0.5], ["Co", "4c", 0.25, 0.25, 0.25], ["H", "24g", 0.4989, 0.25, 0.25]], "relaxed_in": "r²SCAN", "starting_structure": "a calculated one, made by putting other elements into a structure from the Materials Project or the Crystallography Open Database and relaxing it with the learned potential PET-OMat"}, "values": {"refractive_index_at_589_nm": null, "onset_of_direct_absorption_at_1_per_μm_eV": null}, "ground_state": {"method": "r²SCAN", "program": "dft", "energy_above_hull_meV_per_atom": 46, "magnetic_order": "ferromagnetic"}, "notes_on_the_results": {"notes": ["The unshifted direct gap is under 0.15 eV. The dipoles grow as one over that gap, and a shift doesn't shrink them, so the absorption near the edge can be far too high. So none of the figures in these notes is given as a value.", "Optical spectrum by independent particles, in the DFT code with r²SCAN, without excitons, local fields, phonons or spin–orbit coupling. Every transition is moved up by 0.05 eV, which makes the least direct gap 0.19 eV, as in HSE06. The band gap in HSE06 is 0.17 eV, and without phonons nothing is absorbed between the two.", "The transition across r²SCAN's least direct gap, at a point near k = (0.64, 0.64, 0), is weak: its Kane energy 2|p|²/m is 0.03 eV, as a mean over polarisations. No transition at that point up to 3.0 eV higher has a mean Kane energy of 1 eV.", "Averaged over polarisations, absorption reaches 1 per μm (10⁴ cm⁻¹) at 0.19 eV, which is 0.02 eV above the band gap of 0.17 eV, and 10 per μm at 0.39 eV. At 589 nm (2.10 eV) it is 11 per μm.", "Up to 7 eV, the mean ε₂, smoothed by 0.1 eV, has peaks of 65 at 0.6 eV, 7.5 at 4.1 eV, 9.3 at 5.4 eV and 7.8 at 6.6 eV.", "With the ions held, the mean permittivity is 49.25 in the static limit, for a long-wave index of 7.02. At 589 nm the refractive index is 1.27. That photon's energy lies above the direct gap, so the index there is the real part of a complex one, and can change fast with the wavelength. The index rises by 0.9310 from 656 to 486 nm, for an Abbe number of 0.3, which doesn't count, since the crystal absorbs at or near those wavelengths.", "Sunlight (AM1.5G) offers 69.0 mA/cm² above the band gap of 0.17 eV, of which a film 500 nm thick on a mirror, with no reflection at its front, absorbs 68.6. With only the radiative loss of a perfect absorber with that gap, the film's efficiency would be 0.9%.", "The remaining notes are on the crystal's structure and ground state.", "Calculated moments can open a gap as narrow as this crystal's in one that is really a metal, as r²SCAN's do in TaSe₂, though a real gap may also be wider."]}, "run_times": {"this_property": ["HSE06 single point with band energies, 4 runs (9 atoms, 5×5×5 k-mesh, spin-polarised): from 8 s (bands at 3 k-points) to 16 s (bands at 8 k-points) on 16 vCPUs, summing to 53 s.", "PBEsol+U single point, 4 runs (9 atoms, 4×4×4 k-mesh, spin-polarised): 2 to 4 s each on 4 vCPUs, summing to 13 s.", "PBEsol+U search for the lowest filling of the orbitals (9 atoms, 4×4×4 k-mesh, spin-polarised, light settings): 7 s on 4 vCPUs (AMD EPYC 9R45).", "PBEsol+U single point, 2 runs (9 atoms, 4×4×4 k-mesh, spin-polarised): 4 s each on 4 vCPUs (AMD EPYC 9R45).", "r²SCAN single point with independent-particle optics (9 atoms, 9×9×9 k-mesh, 49 bands, k·p interpolation between the k-points, spin-polarised): 33 s on 4 vCPUs (Intel Xeon).", "r²SCAN single point with independent-particle optics (9 atoms, 9×9×9 k-mesh, 1 k-point for the optics, 21 empty bands, spin-polarised): 27 s on 4 vCPUs (Intel Xeon).", "Together these used 20 vCPU-minutes."]}}